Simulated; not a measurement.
{"formula": "ZrCu2Zn", "space_group": "P6_3/mmc", "property": "electric field gradients and quadrupole couplings", "method": {"name": "r²SCAN", "program": "dft", "known_error": "In our tests on 74 crystals, 83 quadrupole couplings of various elements lay typically 10% from the measured ones, and within 25% four times in five, though small ones can be far off."}, "notes": ["The gradients are for atoms at rest. Vzz is the tensor's principal value of largest size. A coupling is the size of eQVzz/h, for the isotope's tabulated quadrupole moment Q (Stone, IAEA, INDC(NDS)-0833, 2021)."], "caution": "Some of these results are doubtful; see the notes after them.", "structure": {"cell": {"a": 4.194, "c": 7.903}, "sites": [["Zr", "2c", "1/3", "2/3", 0.25], ["Cu", "4f", "1/3", "2/3", 0.5868], ["Zn", "2a", 0, 0, 0]], "relaxed_in": "r²SCAN", "starting_structure": "a calculated one from the Open Quantum Materials Database"}, "values": {"sites": {"Zr": {"Vzz_1e21_V_per_m2": -3.24, "asymmetry": 0.0, "isotope": "91Zr", "quadrupole_coupling_size_MHz": 13.8, "highest_NQR_line_MHz": 4.14}, "Cu": {"Vzz_1e21_V_per_m2": 0.61, "asymmetry": 0.0, "Vzz_axis": "along c (along its bonds to Cu and Zr)", "isotope": "63Cu", "quadrupole_coupling_size_MHz": 3.22, "highest_NQR_line_MHz": 1.61}, "Zn": {"Vzz_1e21_V_per_m2": 7.87, "asymmetry": 0.0, "isotope": "67Zn", "quadrupole_coupling_size_MHz": 23.2, "highest_NQR_line_MHz": 6.97}}}, "ground_state": {"method": "r²SCAN", "program": "dft", "energy_above_hull_meV_per_atom": 12, "magnetic_order": "none"}, "notes_on_the_results": {"notes": ["By Löwdin's projections, Cu's d orbitals hold 9.69 electrons, and dxy + dx²−y² − (dxz + dyz)/2 − dz² is +0.03, with z along the axis of Vzz. These counts move charge from anions to cations, so they compare only between sites with like neighbours, and to about 0.03 electron. A positive imbalance makes Vzz more positive, but uneven p orbitals, which aren't counted, often outweigh it.", "At Zr and Zn, a coarser mesh of k-points may change the gradient by up to a quarter, or by 0.04 × 10²¹ V/m² where it is small.", "The remaining notes are on the crystal's structure and ground state.", "The crystal lies 12 meV per atom above another structure of this formula, a measured one (COD 1524552) in space group Fm-3m."]}, "run_times": {"this_property": ["r²SCAN single point with electric field gradients (8 atoms, 4,400 k-points): 22 s on 16 vCPUs (Intel Xeon).", "r²SCAN single point with electric field gradients (8 atoms, 1,800 k-points): 52 s on 4 vCPUs (Intel Xeon).", "r²SCAN single point (8 atoms, 1,008 k-points): 14 s on 4 vCPUs (AMD EPYC).", "Together these used 10 vCPU-minutes."]}}